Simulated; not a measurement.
{"material": "amorphous SiO₂/largely crystalline HfO₂ with an oxide layer of 50% Al and 50% Tm", "family": "dipole layers between amorphous silica and largely crystalline hafnia", "design": {"dopant": "Tm", "codopant": "Al", "share": 50}, "added_cations_1e14_per_cm2": {"Al": 3.63, "Tm": 3.63}, "method": "Learned potentials made this structure. NEP89 quenched the two films, and PET-MAD relaxed them, and then, with every mass set to 25 u, melted the middle of the stack at 5000 K, held it at 3200 K for 4.5 ps, cooled it to 1400 K in 9 ps and then to 100 K, and relaxed it. r²SCAN in our DFT code at 500 eV (PAW, Γ point, dipole correction) then relaxed it for up to 12 steps, towards 0.12 eV/Å. Atoms tagged 0 stayed where the potentials put them, and those tagged 2 moved as one body. The undoped stacks' and crystalline oxides' values were calculated beforehand in our DFT code, with the same PAW files. A threshold shift is the vacuum step of a blank, which is the same stack with a layer of HfO₂, less this stack's. The learned potential is poor for open 4f shells, so it melted Lu in place of Tm, and only the DFT relaxation tells the two apart. There Tm is trivalent, with its 4f electrons held in the core, so their levels are left out of the gap.", "check_against_measurements": "This method missed its check: for six elements, differences between mean shifts were 0.32 V off, where 0.25 was allowed and predicting no change gives 0.44. That supports a large change's direction, and not its size. The other quantities are unchecked. Measured with Al alone, in other stacks: +40 mV for each 10¹⁴/cm² (Suarez-Segovia et al., IEEE Electron Device Letters), and +0.12 V for 0.56 nm of its oxide (Zheng et al., IEEE Transactions on Electron Devices, 2022). No measured shift was compared for Tm.", "limits": "There is no silicon channel, gate metal or fixed charge, and the layer was put at the interface by hand. The potentials have no explicit long-range electrostatics. PET-MAD's energies favour large dipoles more than r²SCAN's do, so it probably exaggerates differences between layers. The slab's free faces can set its gap. The melt's height is fixed by an assumed volume for each oxide, which the added thickness mostly repeats.", "note": "This is one small glass. Its step scatters from glass to glass by 0.6 to 1.2 V, depending on the layer, so only the mean of many is a prediction. A state's shares are as our DFT code divides it among the atoms, and another division would give other shares.", "caution": "Some of these results are doubtful; see the notes after them.", "zero_of_the_shifts": "The blank only adds HfO₂ to HfO₂, which should shift nothing, yet its vacuum step lies 0.26 ± 0.05 V from that of the stack with no layer, for an unknown cause. So the zero of these shifts is unsure by about that much, and those from the blank were mostly more negative than the measured ones. This layer's mean shift is negative from the blank and positive from the stack with no layer, so the calculation doesn't show which way it moves a threshold.", "threshold_shift_of_all_cells_V": {"mean": -0.088, "standard_error": 0.086, "cells": 127, "mean_from_the_stack_with_no_layer": 0.173}, "r2SCAN": {"vacuum_step_hafnia_less_silica_eV": -2.814, "slab_gap_eV": 3.47, "highest_filled_state_shares": {"O": 0.95, "Si": 0.02, "Hf": 0.01, "Tm": 0.02, "Al": 0.0}, "lowest_empty_state_shares": {"O": 0.39, "Si": 0.0, "Hf": 0.6, "Tm": 0.0, "Al": 0.01}, "threshold_shift_V": 1.585, "largest_force_left_eV_per_angstrom": 0.105, "dopants": {"Al": {"effective_coordination_number": 4.09, "oxygen_bond_angstrom": 1.8, "share_of_its_oxygens_on_Si": 0.19, "share_of_its_oxygens_on_Hf": 0.75}, "Tm": {"effective_coordination_number": 4.99, "oxygen_bond_angstrom": 2.209, "share_of_its_oxygens_on_Si": 0.2, "share_of_its_oxygens_on_Hf": 0.75}}, "Si_O_Si_bridges": 45, "oxygens_on_one_Si": 6, "O_O_bonds": 0}, "structure_from_the_learned_potentials": {"cell_angstrom": [10.5, 10.5, 29.0], "elements": "O Si O O Si Si O O O O O Si O Si O Si O O Si O O O O Si Si O Si O Si O Si O O O Si Si O O Si O O O Si O Si O Si Si Si O O O Si Si O O O Si O O O O O O O Si O O O O O O O O O Hf Hf O O O O O O O O Hf O O O O O O O Hf O O O O O O Hf Hf O O O O Hf O Hf Hf O O O Hf Hf O O O O Hf O O O Hf O Hf O O O Hf Hf Hf O Hf O Hf O Hf Hf Hf Hf O O Hf Tm O Tm O O O Al Al Tm O O O O O O Al O Al O Tm", "tags": "10000011001001100010110110111100101010111001000100110000111000100000101021221112222212211222121221111221111112211112122111212222222222111122111111111111111111111111", "positions_angstrom": [[8.326, 9.47, 9.717], [5.124, 1.172, 6.32], [5.323, 3.706, 8.658], [8.865, 1.651, 6.023], [7.66, 2.62, 6.542], [10.136, 1.412, 6.993], [8.708, 10.398, 12.489], [3.92, 0.512, 10.371], [8.237, 4.099, 6.29], [4.528, 6.225, 8.664], [0.172, 8.654, 12.251], [8.641, 9.618, 8.15], [7.549, 8.554, 5.299], [3.911, 2.303, 13.437], [2.893, 2.929, 12.302], [0.167, 6.698, 8.684], [8.772, 8.165, 7.448], [3.753, 8.69, 9.125], [2.958, 10.048, 9.516], [9.89, 0.076, 7.872], [9.685, 4.264, 10.124], [4.904, 1.228, 12.692], [0.75, 8.021, 7.888], [9.135, 8.86, 12.638], [1.371, 9.755, 12.059], [2.434, 0.303, 8.184], [7.148, 8.817, 10.638], [7.979, 8.04, 11.805], [2.22, 3.731, 11.068], [3.329, 4.36, 10.072], [5.025, 7.752, 8.709], [9.002, 6.321, 5.48], [6.136, 1.826, 10.388], [10.246, 2.674, 8.022], [9.66, 1.231, 12.308], [6.013, 2.256, 8.855], [0.698, 0.706, 12.411], [3.163, 4.462, 7.261], [10.267, 2.815, 9.719], [1.213, 4.9, 11.626], [6.149, 9.883, 11.302], [3.552, 1.296, 5.94], [1.809, 5.321, 6.959], [2.548, 9.449, 13.076], [9.44, 5.14, 6.508], [1.423, 5.681, 8.512], [2.34, 0.419, 6.574], [10.225, 5.414, 11.151], [8.935, 7.883, 5.84], [7.305, 10.165, 7.426], [1.723, 9.68, 10.474], [9.259, 2.058, 13.634], [4.047, 4.688, 8.653], [1.264, 8.144, 6.339], [5.156, 1.198, 7.958], [0.493, 4.634, 6.238], [6.246, 7.814, 9.766], [5.268, 0.727, 11.222], [9.475, 1.808, 10.772], [9.471, 5.82, 7.986], [0.996, 1.225, 6.168], [10.416, 8.448, 5.435], [9.22, 5.67, 12.342], [2.024, 6.709, 6.092], [6.22, 2.295, 5.83], [6.49, 9.203, 6.377], [7.465, 2.416, 8.146], [5.609, 8.139, 7.233], [10.344, 6.802, 10.247], [2.268, 9.375, 6.052], [1.334, 2.717, 10.141], [5.518, 10.246, 5.643], [4.408, 5.077, 23.651], [2.983, 4.847, 19.584], [6.893, 10.326, 21.884], [8.368, 3.327, 23.271], [6.91, 8.444, 18.641], [1.459, 8.492, 16.053], [6.734, 5.264, 16.447], [1.643, 3.323, 21.885], [4.41, 8.575, 23.648], [6.89, 3.328, 21.888], [9.615, 3.335, 21.683], [4.411, 1.576, 23.648], [4.97, 9.018, 15.247], [5.778, 5.077, 22.178], [4.368, 10.328, 21.691], [7.873, 6.557, 18.641], [0.369, 3.006, 18.662], [1.643, 6.823, 21.887], [1.968, 1.571, 23.698], [9.663, 1.579, 23.637], [5.599, 1.58, 19.967], [0.529, 5.074, 22.17], [0.595, 0.207, 18.697], [7.222, 8.578, 23.699], [1.967, 5.071, 23.7], [8.078, 3.953, 18.712], [7.897, 10.209, 18.324], [8.425, 2.772, 16.386], [8.659, 4.677, 16.547], [0.532, 8.572, 22.168], [4.364, 6.829, 21.693], [5.204, 6.876, 18.247], [1.944, 6.824, 18.498], [0.417, 8.549, 20.101], [9.402, 10.18, 19.599], [9.134, 5.753, 15.007], [1.369, 4.794, 18.314], [0.533, 1.573, 22.167], [7.223, 1.576, 23.698], [4.764, 3.489, 14.085], [7.014, 8.243, 16.578], [1.497, 8.903, 18.066], [1.394, 1.6, 17.426], [1.968, 8.575, 23.699], [5.522, 10.357, 17.709], [6.892, 6.826, 21.889], [1.645, 10.324, 21.882], [5.652, 7.007, 15.492], [4.074, 5.923, 15.81], [5.514, 8.756, 20.047], [9.661, 5.079, 23.644], [6.425, 5.176, 18.467], [9.663, 8.575, 23.639], [8.369, 6.825, 23.272], [4.363, 3.332, 21.693], [9.616, 6.828, 21.683], [7.221, 5.076, 23.701], [3.113, 3.322, 23.277], [8.369, 10.325, 23.269], [5.78, 1.576, 22.177], [9.619, 10.327, 21.683], [3.115, 10.323, 23.275], [8.339, 8.462, 20.092], [4.208, 3.179, 19.63], [3.084, 8.817, 19.432], [3.747, 6.878, 19.607], [3.115, 6.822, 23.277], [5.781, 8.577, 22.176], [4.262, 10.469, 19.279], [10.497, 5.081, 20.008], [2.335, 3.507, 17.064], [9.699, 6.995, 19.482], [3.0, 9.887, 15.034], [5.333, 3.402, 17.914], [10.078, 7.575, 15.884], [7.497, 0.533, 15.727], [0.077, 1.195, 16.071], [8.972, 8.125, 14.086], [9.458, 3.337, 19.745], [6.307, 9.841, 16.11], [4.21, 3.91, 15.971], [10.245, 5.694, 17.398], [3.229, 1.522, 14.721], [8.81, 1.653, 19.716], [3.027, 1.645, 19.3], [6.597, 6.52, 13.911], [9.946, 8.331, 17.865], [8.289, 6.436, 13.563], [2.722, 10.474, 17.312], [8.967, 1.484, 15.282], [5.441, 5.001, 20.149], [7.22, 1.71, 18.094]]}, "structure_after_r2SCAN": {"cell_angstrom": [10.5, 10.5, 29.0], "elements": "O Si O O Si Si O O O O O Si O Si O Si O O Si O O O O Si Si O Si O Si O Si O O O Si Si O O Si O O O Si O Si O Si Si Si O O O Si Si O O O Si O O O O O O O Si O O O O O O O O O Hf Hf O O O O O O O O Hf O O O O O O O Hf O O O O O O Hf Hf O O O O Hf O Hf Hf O O O Hf Hf O O O O Hf O O O Hf O Hf O O O Hf Hf Hf O Hf O Hf O Hf Hf Hf Hf O O Hf Tm O Tm O O O Al Al Tm O O O O O O Al O Al O Tm", "tags": "10000011001001100010110110111100101010111001000100110000111000100000101021221112222212211222121221111221111112211112122111212222222222111122111111111111111111111111", "positions_angstrom": [[8.311, 9.501, 9.72], [5.124, 1.172, 6.32], [5.323, 3.706, 8.658], [8.865, 1.651, 6.023], [7.66, 2.62, 6.542], [10.136, 1.412, 6.993], [8.701, 10.526, 12.426], [3.901, 0.506, 10.388], [8.237, 4.099, 6.29], [4.528, 6.225, 8.664], [0.181, 8.743, 12.25], [8.641, 9.618, 8.15], [7.549, 8.554, 5.299], [3.986, 2.458, 13.348], [2.897, 2.998, 12.268], [0.167, 6.698, 8.684], [8.772, 8.165, 7.448], [3.753, 8.69, 9.125], [2.96, 10.045, 9.5], [9.89, 0.076, 7.872], [9.68, 4.293, 10.098], [4.884, 1.254, 12.693], [0.75, 8.021, 7.888], [9.142, 9.005, 12.586], [1.373, 9.84, 11.993], [2.434, 0.303, 8.184], [7.134, 8.838, 10.624], [8.023, 8.096, 11.785], [2.202, 3.788, 11.041], [3.324, 4.404, 10.069], [5.025, 7.752, 8.709], [9.002, 6.321, 5.48], [6.129, 1.809, 10.388], [10.246, 2.674, 8.022], [9.67, 1.337, 12.204], [6.013, 2.256, 8.855], [0.698, 0.79, 12.326], [3.163, 4.462, 7.261], [10.273, 2.855, 9.676], [1.186, 4.934, 11.623], [6.133, 9.877, 11.334], [3.552, 1.296, 5.94], [1.809, 5.321, 6.959], [2.576, 9.6, 12.994], [9.44, 5.14, 6.508], [1.423, 5.681, 8.512], [2.34, 0.419, 6.574], [10.205, 5.443, 11.122], [8.935, 7.883, 5.84], [7.305, 10.165, 7.426], [1.693, 9.685, 10.418], [9.311, 2.244, 13.478], [4.047, 4.688, 8.653], [1.264, 8.144, 6.339], [5.156, 1.198, 7.958], [0.493, 4.634, 6.238], [6.243, 7.818, 9.774], [5.254, 0.723, 11.222], [9.455, 1.826, 10.661], [9.471, 5.82, 7.986], [0.996, 1.225, 6.168], [10.416, 8.448, 5.435], [9.171, 5.712, 12.279], [2.024, 6.709, 6.092], [6.22, 2.295, 5.83], [6.49, 9.203, 6.377], [7.465, 2.416, 8.146], [5.609, 8.139, 7.233], [10.347, 6.836, 10.24], [2.268, 9.375, 6.052], [1.328, 2.761, 10.132], [5.518, 10.246, 5.643], [4.485, 5.392, 23.439], [3.061, 5.145, 19.404], [6.97, 10.64, 21.672], [8.444, 3.641, 23.058], [7.008, 8.757, 18.445], [1.587, 8.782, 15.909], [6.828, 5.546, 16.267], [1.72, 3.638, 21.673], [4.487, 8.89, 23.436], [6.967, 3.642, 21.676], [9.692, 3.649, 21.471], [4.488, 1.891, 23.436], [5.056, 9.279, 15.091], [5.855, 5.392, 21.966], [4.445, 10.643, 21.479], [7.96, 6.856, 18.458], [0.459, 3.313, 18.452], [1.72, 7.138, 21.675], [2.045, 1.886, 23.486], [9.74, 1.893, 23.425], [5.677, 1.885, 19.764], [0.606, 5.388, 21.958], [0.712, 0.521, 18.529], [7.299, 8.892, 23.487], [2.044, 5.385, 23.488], [8.153, 4.26, 18.542], [8.001, 10.51, 18.114], [8.556, 3.052, 16.227], [8.754, 4.955, 16.392], [0.609, 8.887, 21.956], [4.441, 7.143, 21.48], [5.285, 7.18, 18.017], [2.055, 7.127, 18.302], [0.508, 8.851, 19.897], [9.498, 10.492, 19.381], [9.202, 5.983, 14.846], [1.475, 5.1, 18.119], [0.61, 1.887, 21.955], [7.3, 1.89, 23.486], [4.916, 3.644, 13.871], [7.104, 8.525, 16.403], [1.598, 9.202, 17.908], [1.507, 1.9, 17.233], [2.045, 8.889, 23.486], [5.619, 10.642, 17.514], [6.969, 7.14, 21.676], [1.722, 10.638, 21.67], [5.697, 7.258, 15.36], [4.125, 6.155, 15.626], [5.6, 9.057, 19.844], [9.738, 5.393, 23.432], [6.509, 5.485, 18.261], [9.74, 8.889, 23.427], [8.446, 7.139, 23.06], [4.44, 3.646, 21.481], [9.692, 7.142, 21.471], [7.298, 5.39, 23.489], [3.19, 3.637, 23.065], [8.446, 10.639, 23.056], [5.857, 1.89, 21.964], [9.696, 10.641, 21.471], [3.192, 10.637, 23.062], [8.437, 8.776, 19.885], [4.3, 3.483, 19.416], [3.177, 9.114, 19.269], [3.846, 7.177, 19.398], [3.192, 7.137, 23.065], [5.858, 8.891, 21.964], [4.33, 10.77, 19.052], [10.586, 5.381, 19.808], [2.428, 3.803, 16.893], [9.781, 7.298, 19.273], [3.097, 10.144, 14.906], [5.432, 3.688, 17.712], [10.225, 7.802, 15.702], [7.56, 0.85, 15.59], [0.173, 1.438, 15.909], [8.938, 8.325, 14.04], [9.551, 3.641, 19.533], [6.405, 10.108, 15.915], [4.3, 4.126, 15.75], [10.347, 6.002, 17.214], [3.309, 1.83, 14.723], [8.91, 1.962, 19.5], [3.109, 1.963, 19.106], [6.594, 6.732, 13.782], [10.048, 8.63, 17.665], [8.276, 6.627, 13.412], [2.856, 10.758, 17.185], [9.059, 1.746, 15.136], [5.514, 5.321, 19.942], [7.298, 2.001, 17.876]]}, "notes_on_the_results": {"known_limit": "Where our DFT code holds a lanthanide's 4f shell in the core, it uses pslibrary's PAW files with an added f projector. That projector was set by agreement with VASP, so a repeat in VASP isn't wholly independent. "}, "run_times": ["melt and quench of 2 cells with the learned potential PET-MAD, 64 runs (164 atoms): 3,037 to 5,929 s each on 4 vCPUs (AMD EPYC, Intel Xeon).", "r²SCAN relaxation in our DFT code, 127 runs (164 atoms): 94 to 840 s each on 16 vCPUs (AMD EPYC, Intel Xeon).", "HSE06 single point in our DFT code, 4 runs (164 atoms): 530 to 1,198 s each on 16 vCPUs (AMD EPYC, Intel Xeon)."]}